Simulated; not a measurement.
{"formula": "CuMg3O4", "space_group": "Pm-3m", "property": "relaxed structure and formation energy", "method": {"name": "r²SCAN", "program": "dft", "known_error": "On oxides and halides in our tests, it missed measured formation enthalpies by 0.07 eV per atom and volumes by 1% on average. Its competing phases and elements may have used any of our builds. Put on one zero, their energies agreed within 0.13 meV per atom in nine of ten, but about one magnetic run in fifty ended in another state."}, "notes": ["A learned potential took the relaxation's first steps, and DFT finished it. No distortion of lower symmetry was looked for, except any that an order of spins or orbitals brings, so the crystal may be unstable against one.", "The hull is built from a list of measured and predicted phases of these elements, in the same method. Most of those were relaxed by a learned potential and then loosely by DFT, which in a few left the potential's cell as it was.", "In our tests the cohesive energies of 22 transition metals missed by 0.4 eV per atom on average, and a compound carries its elements' errors in proportion.", "The states at the Fermi level are averaged over about 0.1 eV.", "A label such as O1 counts that element's sites, in the structure's order.", "The formation energy is relative to fcc Cu, hcp Mg and O₂ molecules.", "Our list of phases has no other structure of this formula, so none was compared.", "The relaxed crystal is itself among the listed phases, one from the Materials Project.", "Without a U, r²SCAN can turn an insulating oxide or halide with moments into a metal.", "r²SCAN can give a metal moments that are too large, or that the real one lacks, and can choose the wrong order."], "caution": "Some of these results are doubtful; see the notes after them.", "values": {"formation_energy_eV_per_atom": -2.392, "energy_above_hull_meV_per_atom": 30, "cohesive_energy_eV_per_atom": 4.94, "band_gap_eV": 0.0, "states_at_fermi_level_per_eV_per_atom": 0.15, "unenhanced_sommerfeld_coefficient_mJ_per_K2_per_mol_of_atoms": 0.36, "density_g_per_cm3": 4.5, "volume_Å3_per_atom": 9.26, "magnetic_order": "antiferromagnetic", "kind_of_order_is_decided_in_this_method": true, "net_moment_μB_per_formula_unit": 0.0, "dimensions_of_bonding": 3, "is_polar": false, "nearest_neighbours_Å": {"Cu–O": 2.1, "Mg–O": 2.1}, "neighbours": {"Cu": "6 O at 2.10 Å [CuO₆ octahedron]", "Mg": "6 O at 2.10 Å [MgO₆ octahedron]", "O1": "6 Mg at 2.10 Å", "O2": "2 Cu at 2.10 Å and 4 Mg at 2.10 Å"}, "shortest_distances_of_other_pairs_Å": {"Cu–Mg": 2.97, "Mg–Mg": 2.97}, "lowest_mixture_of_other_formulas": [{"formula": "MgO", "space_group": "Fm-3m", "share_of_atoms": 0.75, "formation_energy_eV_per_atom": -2.973, "structure_is_from": "the Materials Project"}, {"formula": "CuO", "space_group": "C2/c", "share_of_atoms": 0.25, "formation_energy_eV_per_atom": -0.771, "structure_is_from": "the Materials Project"}], "energy_above_that_mixture_meV_per_atom": 30}, "structure": {"cell": {"a": 4.199}, "sites": [["Cu", "1a", 0, 0, 0], ["Mg", "3c", 0, 0.5, 0.5], ["O", "1b", 0.5, 0.5, 0.5], ["O", "3d", 0.5, 0, 0]], "relaxed_in": "r²SCAN", "before_relaxation": {"source": "a calculated one from the Materials Project", "space_group": "Pm-3m", "cell": {"a": 4.2}, "sites": [["Cu", "1a", 0, 0, 0], ["Mg", "3c", 0, 0.5, 0.5], ["O", "1b", 0.5, 0.5, 0.5], ["O", "3d", 0.5, 0, 0]]}}, "notes_on_the_results": {"notes": ["Through its 6 O, Cu shares edges with 12 Mg, and corners with 6 Cu (Cu–O–Cu 180°). Through its 6 O, Mg shares edges with 4 Cu and 8 Mg, and corners with 6 Mg (Mg–O–Mg 180°).", "In its magnetic order, a distortion strains the crystal by up to 0.3%, which is averaged out in the structure that is given.", "Its electrons could fill whole bands, but these overlap the next by at least 1.65 eV."]}, "run_times": {"relaxation_and_ground_state": ["r²SCAN single point, 11 runs: from 4 s (8 atoms, 128 k-points, spin-polarised) to 14 s (16 atoms, 250 k-points, spin-polarised, light settings) on 4 vCPUs, summing to 1.8 min.", "r²SCAN single point (16 atoms, 864 k-points, spin-polarised): 14 s on 16 vCPUs (AMD EPYC).", "r²SCAN relaxation, 2 runs (8 atoms, 500 k-points, spin-polarised, 4 steps): 6 to 26 s each on 4 vCPUs.", "r²SCAN relaxation (16 atoms, 864 k-points, spin-polarised, 5 steps): 4 s on one H100 GPU.", "r²SCAN single point with band energies (16 atoms, 864 k-points, bands at 158 k-points, spin-polarised): 18 s on 16 vCPUs (AMD EPYC).", "Together these used 18 vCPU-minutes and 4 s of an H100."]}}